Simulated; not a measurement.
{"formula": "Ta3V2B6", "space_group": "Cmmm", "property": "orbital make-up of the electronic states", "method": {"name": "r²SCAN, with Löwdin's projections of the states", "program": "our DFT code", "known_error": "In our tests on 61 crystals, our DFT code and VASP agreed within 0.05 eV on a centre and 1 point on a share nine times in ten, but another choice of orbitals often changes a share by 10 to 60% of itself, and typically moves a centre by 0.1 eV, or by 0.3 for an early metal's d and 0.7 for a metal's p."}, "notes": ["Our DFT code projects the states on free atoms' orbitals, made orthogonal by Löwdin's method, and our own script averages over energy, so counts and shares are approximate.", "A shell's centre is the mean energy of the middle 80% of its filled states, over all its element's atoms, and its marks are the means around their 10% and 90% points. Its count includes its share of the bonds, so a formally empty shell has one too.", "Energies are from the Fermi level, and states are counted down to −17 eV. A shell may have gaps between its marks, so its centre is a mean and needn't be a level. Weight in a distant band can pull a mark far out, and the centre too.", "Densities of states are of both spins, and are converged to about 5%, except beside narrow peaks and in dips. Those at the Fermi level are averaged over about 0.1 eV, so beside a steep edge they take in its tail.", "The rest of the states lies in shells that aren't named, such as most elements' outer s, or in no orbital, as between the atoms. Most metals' empty p shells aren't projected on, so their neighbours' counts and shares take in part of that weight.", "These states are calculated without spin–orbit coupling, which would split Ta 5d."], "values": {"filled_shells": {"Ta 5d": {"electrons_per_atom": 3.9, "centre_eV": -4.0, "lower_mark_eV": -9.0, "upper_mark_eV": -1.3}, "V 3d": {"electrons_per_atom": 3.9, "centre_eV": -2.64, "lower_mark_eV": -5.9, "upper_mark_eV": -0.6}, "B 2p": {"electrons_per_atom": 2.6, "centre_eV": -5.37, "lower_mark_eV": -9.9, "upper_mark_eV": -2.7}}, "states_at_the_fermi_level_per_eV_per_atom": 0.28, "mean_states_per_eV_per_atom_in_ranges_from_the_fermi_level": {"−1.5 to 0 eV": 0.23, "−0.3 to 0 eV": 0.25, "0 to 0.3 eV": 0.35, "0 to 1.5 eV": 0.46}, "shares_at_the_fermi_level_percent": {"V 3d": 52, "Ta 5d": 35, "B 2p": 11, "the rest": 2}, "states_at_the_fermi_level_per_eV_per_atom_of_its_element": {"Ta 5d": 0.37, "V 3d": 0.81, "B 2p": 0.056}}, "structure": {"cell": {"a": 3.076, "b": 22.086, "c": 3.199}, "sites": [["Ta", "2a", 0, 0, 0], ["Ta", "4j", 0, 0.1919, 0.5], ["V", "4i", 0, 0.3867, 0], ["B", "4i", 0, 0.2734, 0], ["B", "4j", 0, 0.084, 0.5], ["B", "4j", 0, 0.4586, 0.5]], "relaxed_in": "r²SCAN", "starting_structure": "a calculated one from the Open Quantum Materials Database"}, "ground_state": {"method": "r²SCAN", "program": "our DFT code", "energy_above_hull_meV_per_atom": 16, "magnetic_order": "none"}, "notes_on_the_results": {"notes": ["Within 1.5 eV of the Fermi level the density of states, per eV and atom and averaged over about 0.1 eV, is highest (0.81) at the upper end of that range. Within 1.5 eV of the Fermi level it is lowest (0.16) at −0.70 eV."]}, "run_times": {"this_property": ["Our DFT code, r²SCAN single point with density of states (11 atoms, 1,584 k-points, 10,164-point k-mesh for the density of states): 56 s on 16 vCPUs (AMD EPYC)."]}}